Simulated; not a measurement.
{"formula": "Rh2MnGa", "space_group": "Fm-3m", "property": "surface energy and work function", "of": {"face": "(1 1 1)", "termination": "half a plane of Mn, with Rh at 0.88 Å beneath it as cut"}, "method": {"name": "r²SCAN on a slab", "program": "dft", "known_error": "In our r²SCAN tests on four faces of Fe and Ni, work functions were 0.25 to 1.0 eV too low, and Fe's mean surface energy matched measurement; other magnets' are untested."}, "notes": ["The slab was started in the crystal's magnetic order, and no other was tried at the face.", "The surface stress is rough: in our test on one face of a metal, it went from 0.8 to 1.9 N/m with the mesh and the thickness.", "The moments are sizes, for each element's outermost atoms, however deep those lie. Each is within a sphere whose radius is about 0.4 of its atom's shortest bond, so a change in that bond at the face changes the value by that alone.", "The cut leaves half of one plane on each side, and a face that ends in a whole plane can have very different values.", "The cut breaks 25.5 Rh–Mn (2.61 Å), 19.1 Mn–Ga (3.01 Å), 19.1 Rh–Rh (3.02 Å) and 12.7 Rh–Ga (2.62 Å) bonds per nm², for the two new faces together.", "The slab is bare and stoichiometric. A learned potential (PET-OMat) chose its cut and starting positions, from which r²SCAN relaxed it. A reconstruction may have been missed, and no other thickness was tried.", "The remaining notes are on the crystal's structure and ground state.", "r²SCAN can give a metal moments that are too large, or that the real one lacks, and can choose the wrong order."], "caution": "The crystal's structure or ground state is in some doubt; see the notes after the results.", "values": {"surface_energy_J_per_m2": 2.26, "work_function_eV": 4.02, "tensile_surface_stress_averaged_over_directions_N_per_m": 2.2, "outer_atoms_move_out_from_slab_middle_A": {"Mn": -0.08}, "moment_within_spheres_of_topmost_atoms_μB": {"Mn": 4.14}, "their_moment_within_spheres_in_the_crystal_μB": {"Mn": 3.88}}, "structure": {"cell": {"a": 6.025}, "sites": [["Rh", "8c", 0.25, 0.25, 0.25], ["Mn", "4a", 0, 0, 0], ["Ga", "4b", 0.5, 0.5, 0.5]], "relaxed_in": "r²SCAN", "starting_structure": "a calculated one from the Open Quantum Materials Database", "slab": {"atoms": 32, "thickness_A": 13.9, "surface_cell": {"a": 4.26, "b": 7.37, "gamma": 90.0}}}, "ground_state": {"method": "r²SCAN", "program": "dft", "energy_above_hull_meV_per_atom": 0, "magnetic_order": "antiferromagnetic"}, "notes_on_the_results": {"notes": ["Another cut of this face gives 2.24 J/m², as the mean of its two sides.", "Another cut of this face gives 2.32 J/m², as the mean of its two sides.", "The remaining notes are on the crystal's structure and ground state.", "In its magnetic order, a distortion strains the crystal by up to 0.2%, which is averaged out in the structure that is given."]}, "run_times": {"this_property": ["The learned potential PET-OMat, first guess at the structure, which DFT may not use (8 atoms): 10 s on 4 vCPUs (Intel Xeon).", "The learned potential PET-OMat, screening and relaxations of candidate slabs, 3 runs (at most 96 atoms): from 45 s (1 face) to 68 s (8 faces) on 16 vCPUs, summing to 2.8 min.", "r²SCAN relaxation in a fixed cell, 5 runs (spin-polarised, cell with vacuum): from 43 s (16 atoms, 81 k-points, 4 steps) to 4.5 min (32 atoms, 45 k-points, 5 steps) on 16 vCPUs (Intel Xeon), summing to 11 min.", "r²SCAN single point, 9 runs (spin-polarised): from 18 s (8 atoms, 1,690 k-points) to 4.7 min (32 atoms, 104 k-points, cell with vacuum) on 16 vCPUs (Intel Xeon), summing to 19 min.", "Together these used 8.7 vCPU-hours.", "These runs were for 5 cuts of its faces together."]}}